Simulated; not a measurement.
{"material": "amorphous Mo₇₀Co₃₀", "nominal_atomic_percent": {"Co": 30.0, "Mo": 70.0}, "how_its_cells_were_made": "The learned potential PET-OMat-S 1.0 cooled 6 melts of about 100 atoms (starting temperature 1900 to 2100 K) at 15 to 17 K/ps, with its pressure corrected to DFT's, to 45% of their starting temperature, and then to 300 K in a few ps. VASP, in r²SCAN at one k-point, with collinear spin from a ferromagnetic start, then relaxed each glass's atoms and volume at 0 K. So fast a quench leaves more disorder than a real glass has, and the composition may really crystallise or unmix.", "cell": "Number 5 of 6. One cell's values scatter about the glass's.", "atoms_in_the_cell": {"Co": 30, "Mo": 70}, "structure": {"method": "A learned potential's quench, relaxed in r²SCAN by VASP.", "cubic_cell_side_angstrom": 11.284, "positions_angstrom": {"Co": [[5.88, 9.95, 7.84], [7.12, 0.46, 1.51], [5.69, 5.68, 0.85], [1.48, 1.35, 6.51], [3.38, 6.66, 7.66], [10.82, 3.15, 6.14], [11.25, 11.19, 0.77], [8.25, 6.84, 1.43], [10.24, 6.17, 2.86], [0.01, 0.93, 4.64], [9.34, 3.26, 10.03], [1.44, 0.81, 10.64], [0.07, 2.65, 0.05], [8.64, 1.97, 7.85], [10.22, 0.89, 9.87], [7.67, 11.06, 6.61], [5.28, 3.8, 2.02], [2.53, 9.85, 10.41], [3.11, 4.56, 4.84], [9.49, 5.63, 5.13], [0.09, 8.04, 4.02], [8.69, 8.52, 10.98], [5.19, 11.22, 5.73], [10.48, 9.52, 7.56], [8.96, 10.74, 0.23], [5.63, 7.43, 7.22], [1.41, 2.82, 4.5], [6.92, 6.34, 5.25], [1.41, 9.1, 0.95], [4.85, 10.11, 3.54]], "Mo": [[4.52, 6.69, 5.15], [8.66, 10.44, 8.92], [9.26, 1.85, 0.91], [4.2, 0.38, 10.04], [10.46, 0.55, 7.02], [9.58, 9.94, 4.91], [2.77, 0.22, 1.57], [4.91, 4.42, 7.23], [7.48, 1.45, 10.17], [8.97, 1.53, 5.21], [8.21, 8.55, 6.83], [3.07, 2.2, 8.51], [6.48, 2.03, 5.8], [1.07, 11.14, 8.56], [7.71, 6.05, 7.51], [9.59, 4.44, 1.14], [1.53, 8.61, 7.99], [6.29, 7.86, 0.12], [7.55, 2.58, 2.99], [0.96, 4.38, 1.95], [1.06, 9.88, 5.76], [0.32, 2.7, 8.68], [5.76, 7.47, 2.78], [2.91, 8.7, 3.35], [7.13, 3.83, 8.65], [10.09, 7.34, 8.97], [6.57, 10.35, 10.57], [3.89, 2.27, 5.84], [6.35, 8.94, 5.09], [3.6, 5.8, 2.84], [2.61, 2.72, 0.04], [5.02, 1.36, 3.38], [3.71, 7.63, 0.7], [8.37, 5.79, 10.32], [5.0, 3.34, 10.14], [2.0, 3.89, 6.77], [0.54, 5.21, 4.58], [5.18, 6.06, 9.56], [5.17, 1.6, 0.82], [3.18, 5.16, 0.4], [5.8, 1.29, 8.14], [9.54, 0.24, 2.81], [1.35, 6.97, 2.15], [4.26, 8.61, 9.22], [10.1, 8.91, 1.89], [10.74, 6.93, 0.32], [0.72, 1.73, 2.33], [0.18, 4.85, 10.35], [10.64, 7.45, 6.26], [11.06, 9.45, 10.3], [7.18, 8.08, 9.09], [4.71, 9.97, 1.09], [1.87, 7.25, 10.13], [7.17, 3.8, 0.32], [9.8, 4.59, 7.97], [7.14, 11.22, 4.03], [3.39, 11.09, 7.48], [8.59, 7.67, 3.98], [0.79, 5.87, 7.73], [3.81, 8.99, 6.2], [2.67, 4.77, 9.22], [2.78, 0.22, 4.48], [0.73, 10.29, 3.11], [7.72, 5.16, 3.12], [7.44, 9.39, 2.13], [3.13, 2.95, 2.77], [1.97, 7.09, 5.46], [10.05, 3.35, 3.56], [5.54, 4.21, 4.37], [8.03, 3.99, 5.8]]}}, "density": {"method": "The volume that VASP's r²SCAN gave after the learned potential's quench.", "known_error": "Against 31 measured amorphous metals it was 3% high on average, and its root-mean-square error in a change was 9%.", "g_per_cm3": 9.81}}